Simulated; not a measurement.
{"formula": "Pt4AuP", "space_group": "C2/c", "property": "orbital make-up of the electronic states", "method": {"name": "r²SCAN, with Löwdin's projections of the states", "program": "our DFT code", "known_error": "In our tests on 61 crystals, our DFT code and VASP agreed within 0.05 eV on a centre and 1 point on a share nine times in ten, but another choice of orbitals often changes a share by 10 to 60% of itself, and typically moves a centre by 0.1 eV, or by 0.3 for an early metal's d and 0.7 for a metal's p."}, "notes": ["Our DFT code projects the states on free atoms' orbitals, made orthogonal by Löwdin's method, and our own script averages over energy, so counts and shares are approximate.", "A shell's centre is the mean energy of the middle 80% of its filled states, over all its element's atoms, and its marks are the means around their 10% and 90% points. Its count includes its share of the bonds, so a formally empty shell has one too.", "Energies are from the Fermi level, and states are counted down to −12 eV, or −17 for P 3p. A shell may have gaps between its marks, so its centre is a mean and needn't be a level. Weight in a distant band can pull a mark far out, and the centre too.", "Densities of states are of both spins, and are converged to about 5%, except beside narrow peaks and in dips. Those at the Fermi level are averaged over about 0.1 eV, so beside a steep edge they take in its tail.", "The rest of the states lies in shells that aren't named, such as most elements' outer s, or in no orbital, as between the atoms. Most metals' empty p shells aren't projected on, so their neighbours' counts and shares take in part of that weight.", "These states are calculated without spin–orbit coupling, which would split Au 5d and Pt 5d."], "values": {"filled_shells": {"Pt 5d": {"electrons_per_atom": 9.0, "centre_eV": -3.29, "lower_mark_eV": -6.0, "upper_mark_eV": -1.0}, "Au 5d": {"electrons_per_atom": 9.7, "centre_eV": -4.02, "lower_mark_eV": -5.7, "upper_mark_eV": -1.7}, "P 3p": {"electrons_per_atom": 3.3, "centre_eV": -6.27, "lower_mark_eV": -8.2, "upper_mark_eV": -1.9}}, "states_at_the_fermi_level_per_eV_per_atom": 0.42, "mean_states_per_eV_per_atom_in_ranges_from_the_fermi_level": {"−1.5 to 0 eV": 0.93, "−0.3 to 0 eV": 0.43, "0 to 0.3 eV": 0.41, "0 to 1.5 eV": 0.35}, "shares_at_the_fermi_level_percent": {"Pt 5d": 57, "P 3p": 9, "Au 5d": 7, "the rest": 27}, "states_at_the_fermi_level_per_eV_per_atom_of_its_element": {"Pt 5d": 0.36, "Au 5d": 0.17, "P 3p": 0.24}}, "structure": {"cell": {"a": 12.821, "b": 5.698, "c": 5.355, "beta": 97.03}, "sites": [["Pt", "8f", 0.0959, 0.0525, 0.9251], ["Pt", "8f", 0.1801, 0.3952, 0.6064], ["Au", "4e", 0, 0.3837, 0.25], ["P", "4c", 0.25, 0.25, 0]], "relaxed_in": "r²SCAN", "starting_structure": "a calculated one from the Alexandria database"}, "ground_state": {"method": "r²SCAN", "program": "our DFT code", "energy_above_hull_meV_per_atom": 81, "magnetic_order": "none"}, "notes_on_the_results": {"notes": ["Within 1.5 eV of the Fermi level the density of states, per eV and atom and averaged over about 0.1 eV, is highest (1.38) at −0.95 eV. Within 1.5 eV of the Fermi level it is lowest (0.26) at the upper end of that range."]}, "run_times": {"this_property": ["Our DFT code, r²SCAN single point with density of states (12 atoms, 7×7×7 k-mesh, 13×13×13 k-mesh for the density of states): 1.8 min on 16 vCPUs (Intel Xeon)."]}}